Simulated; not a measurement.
{"material": "amorphous Si₀.₇In₀.₃O₁.₈₅ on monolayer MoS₂", "family": "amorphous insulators on monolayer channels", "design": {"channel": "MoS2", "host": "Si", "guest": "In", "share": 0.3, "nitrogen": 0}, "what": "one cell of amorphous Si₀.₇In₀.₃O₁.₈₅", "formula": "In12O74Si28", "method": "Quenched from the melt with the learned potential PET-MAD, which also gave the vibrations, and relaxed with its cell in r²SCAN (our DFT code). The gap with vibrations is from one snapshot, so its difference from the gap at rest is noisy. A gap is at Γ. It passes over one filled level for every 20 anions, and up to as many empty ones that are spread over fewer than ten atoms. The optical permittivity is from r²SCAN in VASP.", "check_against_measurements": {"summary": "This method failed its check, against 20 barriers for holes by photoemission on MoS₂ and WS₂ of one or more layers. A change of insulator was 1.31 eV off (root mean square), where 0.5 was allowed and predicting no change gives 1.28. The values were 1.0 eV off, and the worst, one each of TiO₂ and ZnO, 2.5 eV. Three changes of channel on silica were 0.95 eV off, against 0.57. Six conduction edges by internal photoemission were from 0.4 eV too low to 1.4 eV too high. These figures are from before hydrogen was tethered to the anions in the melt. The channel's gap, which the barrier for electrons subtracts, is unchecked, as are the density, the permittivity and the bonds.", "properties": {}}, "caveats": ["By our own rule, a cell is partly crystallised if its cations' strongest Bragg peak is over half a perfect crystal's. Glassy ones have 0.15 to 0.4 of it, and some lie between.", "The hybrid's gaps of these glasses can miss those of real films by about 2 eV either way. Silica's is 9.9 eV against a measured 8.9 (Afanas'ev and Stesmans, 2000)."], "quench_ps": 13.8, "partly_crystallised": false, "density_g_cm3": 3.342, "optical_permittivity_zz": 2.529, "gap_ev": {"r2scan": 3.831, "hse06": 5.002, "dielectric_dependent_pbe0": 7.286, "dielectric_dependent_pbe0_with_vibrations": 7.111}, "cations": {"In": {"anions_around": 4.833, "median_bond_angstrom": 2.124}, "Si": {"anions_around": 4.036, "median_bond_angstrom": 1.626}}, "largest_force_left_ev_angstrom": 0.05, "structure_from_learned_potential": {"lattice_angstrom": [[11.988, 0.0, 0.0], [0.0, 11.988, 0.0], [0.0, 0.0, 11.988]], "sites_fractional": [["O", 0.9248, 0.9697, 0.9981], ["In", 0.3128, 0.8338, 0.6836], ["O", 0.9847, 0.9582, 0.2142], ["O", 0.337, 0.4303, 0.2474], ["Si", 0.3413, 0.3131, 0.1754], ["O", 0.8159, 0.3394, 0.2129], ["Si", 0.8486, 0.8785, 0.5109], ["O", 0.8782, 0.1398, 0.1207], ["Si", 0.8651, 0.6349, 0.2597], ["O", 0.1026, 0.1899, 0.6147], ["O", 0.8902, 0.1682, 0.649], ["Si", 0.0731, 0.5971, 0.3723], ["O", 0.8838, 0.576, 0.5738], ["Si", 0.2322, 0.5936, 0.5486], ["O", 0.519, 0.7699, 0.4597], ["O", 0.267, 0.3688, 0.8018], ["Si", 0.9675, 0.0386, 0.1057], ["Si", 0.4515, 0.755, 0.8623], ["O", 0.4883, 0.792, 0.7313], ["Si", 0.7697, 0.8593, 0.2802], ["O", 0.3544, 0.2167, 0.2685], ["O", 0.9916, 0.205, 0.8285], ["O", 0.136, 0.8126, 0.7126], ["O", 0.5856, 0.3625, 0.2586], ["O", 0.1247, 0.6493, 0.4896], ["Si", 0.6787, 0.0969, 0.8069], ["O", 0.7317, 0.7061, 0.7802], ["O", 0.8152, 0.388, 0.4901], ["Si", 0.0163, 0.8812, 0.7025], ["O", 0.722, 0.8233, 0.5437], ["O", 0.9397, 0.6284, 0.8328], ["Si", 0.4433, 0.6619, 0.4701], ["O", 0.2246, 0.5577, 0.6756], ["O", 0.0678, 0.416, 0.7297], ["O", 0.4964, 0.8601, 0.9377], ["O", 0.4197, 0.3978, 0.6522], ["O", 0.4959, 0.6381, 0.901], ["In", 0.926, 0.5042, 0.7188], ["Si", 0.9453, 0.8474, 0.9472], ["O", 0.6347, 0.4253, 0.0464], ["O", 0.4835, 0.3681, 0.8645], ["Si", 0.3226, 0.0924, 0.8017], ["Si", 0.816, 0.668, 0.8774], ["O", 0.8918, 0.5692, 0.1489], ["In", 0.6982, 0.3215, 0.3756], ["In", 0.4849, 0.1095, 0.6052], ["Si", 0.5335, 0.4506, 0.6007], ["O", 0.7556, 0.5557, 0.9267], ["O", 0.7294, 0.1524, 0.2882], ["O", 0.1993, 0.1305, 0.834], ["O", 0.8326, 0.3597, 0.7614], ["In", 0.8102, 0.4514, 0.066], ["O", 0.3969, 0.6219, 0.3493], ["O", 0.4531, 0.3069, 0.0983], ["Si", 0.3081, 0.1401, 0.3691], ["In", 0.7188, 0.3136, 0.6374], ["O", 0.1729, 0.5466, 0.8836], ["O", 0.7742, 0.733, 0.2359], ["O", 0.7303, 0.9852, 0.7555], ["In", 0.1652, 0.1978, 0.9849], ["In", 0.6287, 0.0459, 0.1906], ["O", 0.005, 0.4859, 0.4099], ["Si", 0.8718, 0.2701, 0.8599], ["Si", 0.878, 0.5034, 0.4619], ["O", 0.9864, 0.6796, 0.3108], ["O", 0.397, 0.1392, 0.4686], ["O", 0.6645, 0.2173, 0.1027], ["O", 0.0899, 0.0932, 0.09], ["O", 0.84, 0.7644, 0.9712], ["O", 0.1861, 0.1963, 0.4074], ["O", 0.1806, 0.5746, 0.2924], ["O", 0.8077, 0.5628, 0.3613], ["Si", 0.6078, 0.8694, 0.4741], ["In", 0.1191, 0.9869, 0.3029], ["O", 0.3143, 0.7645, 0.8454], ["O", 0.7713, 0.1787, 0.8616], ["O", 0.8934, 0.3341, 0.9731], ["O", 0.2357, 0.3011, 0.0943], ["O", 0.945, 0.8383, 0.5943], ["Si", 0.4918, 0.9931, 0.9672], ["O", 0.3297, 0.6988, 0.5487], ["In", 0.1406, 0.7076, 0.8692], ["In", 0.5933, 0.499, 0.8821], ["O", 0.2819, 0.0171, 0.3165], ["Si", 0.3002, 0.5249, 0.3323], ["O", 0.587, 0.3584, 0.5179], ["Si", 0.8542, 0.1392, 0.5199], ["O", 0.7621, 0.9427, 0.1778], ["O", 0.392, 0.1999, 0.7468], ["O", 0.9609, 0.1777, 0.4442], ["O", 0.6172, 0.1715, 0.7064], ["Si", 0.5822, 0.3315, 0.1287], ["O", 0.3759, 0.046, 0.9172], ["O", 0.4966, 0.0106, 0.0995], ["Si", 0.7851, 0.2146, 0.1786], ["O", 0.5898, 0.0606, 0.9027], ["O", 0.6513, 0.8999, 0.3492], ["O", 0.7346, 0.1968, 0.5037], ["O", 0.0362, 0.0132, 0.7086], ["Si", 0.089, 0.1443, 0.4867], ["O", 0.3453, 0.005, 0.6977], ["O", 0.6265, 0.4627, 0.7004], ["In", 0.6574, 0.8406, 0.7194], ["O", 0.0661, 0.8015, 0.9842], ["O", 0.0937, 0.01, 0.4718], ["Si", 0.3952, 0.339, 0.7721], ["O", 0.9434, 0.8541, 0.8108], ["O", 0.8633, 0.8551, 0.3802], ["O", 0.508, 0.5679, 0.5388], ["Si", 0.013, 0.1454, 0.7071], ["O", 0.5583, 0.9593, 0.5579], ["O", 0.2795, 0.4955, 0.4666], ["Si", 0.1803, 0.4697, 0.7749], ["O", 0.8301, 0.0088, 0.5187]]}, "structure_after_r2scan": {"lattice_angstrom": [[11.579, 0.009, -0.244], [0.009, 12.367, -0.02], [-0.244, -0.02, 11.622]], "sites_fractional": [["O", 0.9205, 0.9714, 0.9849], ["In", 0.322, 0.8431, 0.6829], ["O", 0.9818, 0.964, 0.2057], ["O", 0.3192, 0.4405, 0.2468], ["Si", 0.3253, 0.3385, 0.1569], ["O", 0.8159, 0.3175, 0.2174], ["Si", 0.8476, 0.8872, 0.5021], ["O", 0.8444, 0.1248, 0.1093], ["Si", 0.8401, 0.6308, 0.2782], ["O", 0.1294, 0.1784, 0.6092], ["O", 0.9187, 0.1682, 0.6522], ["Si", 0.0582, 0.6027, 0.3834], ["O", 0.8906, 0.5551, 0.6057], ["Si", 0.2261, 0.5854, 0.5644], ["O", 0.5157, 0.76, 0.4722], ["O", 0.2924, 0.3732, 0.8286], ["Si", 0.9538, 0.0439, 0.0977], ["Si", 0.4685, 0.7562, 0.8645], ["O", 0.5051, 0.8016, 0.734], ["Si", 0.7456, 0.849, 0.2694], ["O", 0.3481, 0.2328, 0.2356], ["O", 0.9932, 0.1894, 0.8408], ["O", 0.1441, 0.8097, 0.7103], ["O", 0.582, 0.3758, 0.2522], ["O", 0.119, 0.65, 0.5036], ["Si", 0.6742, 0.0908, 0.8076], ["O", 0.7483, 0.6942, 0.7867], ["O", 0.8109, 0.3844, 0.4965], ["Si", 0.0228, 0.8781, 0.6968], ["O", 0.719, 0.8377, 0.5447], ["O", 0.9756, 0.6353, 0.8382], ["Si", 0.438, 0.6548, 0.4774], ["O", 0.2035, 0.5354, 0.6875], ["O", 0.0772, 0.4043, 0.8146], ["O", 0.5024, 0.8595, 0.9485], ["O", 0.4192, 0.3979, 0.6551], ["O", 0.524, 0.6434, 0.8981], ["In", 0.9333, 0.4876, 0.7578], ["Si", 0.9569, 0.8528, 0.9439], ["O", 0.6443, 0.4439, 0.045], ["O", 0.5241, 0.354, 0.8556], ["Si", 0.3098, 0.0958, 0.7856], ["Si", 0.8461, 0.6632, 0.8843], ["O", 0.8749, 0.5598, 0.1718], ["In", 0.6922, 0.3149, 0.3733], ["In", 0.479, 0.1114, 0.5919], ["Si", 0.534, 0.4436, 0.5958], ["O", 0.8013, 0.539, 0.9163], ["O", 0.6975, 0.1494, 0.2782], ["O", 0.1816, 0.1381, 0.8136], ["O", 0.8332, 0.3453, 0.7735], ["In", 0.8252, 0.4342, 0.078], ["O", 0.3804, 0.628, 0.3512], ["O", 0.4374, 0.3505, 0.0783], ["Si", 0.3204, 0.1565, 0.3429], ["In", 0.7198, 0.3042, 0.6381], ["O", 0.2157, 0.5603, 0.9099], ["O", 0.7443, 0.7222, 0.241], ["O", 0.7335, 0.9853, 0.7569], ["In", 0.1093, 0.2386, 0.9777], ["In", 0.599, 0.0277, 0.2085], ["O", 0.9948, 0.491, 0.4182], ["Si", 0.872, 0.2538, 0.8679], ["Si", 0.8705, 0.5003, 0.482], ["O", 0.9626, 0.6844, 0.3295], ["O", 0.4265, 0.1619, 0.4363], ["O", 0.6445, 0.2383, 0.0847], ["O", 0.0724, 0.1137, 0.0879], ["O", 0.8635, 0.7594, 0.9794], ["O", 0.1966, 0.2, 0.393], ["O", 0.1595, 0.5825, 0.2936], ["O", 0.7877, 0.5677, 0.3884], ["Si", 0.5922, 0.8678, 0.4753], ["In", 0.1344, 0.0012, 0.2756], ["O", 0.328, 0.7609, 0.8413], ["O", 0.7676, 0.1698, 0.8727], ["O", 0.915, 0.3157, 0.9853], ["O", 0.2103, 0.333, 0.0754], ["O", 0.9497, 0.8369, 0.5818], ["Si", 0.4791, 0.9895, 0.9615], ["O", 0.3326, 0.6816, 0.5709], ["In", 0.1537, 0.7082, 0.8748], ["In", 0.6136, 0.5021, 0.8725], ["O", 0.3022, 0.034, 0.2928], ["Si", 0.2836, 0.5315, 0.3339], ["O", 0.5793, 0.3462, 0.5163], ["Si", 0.87, 0.1395, 0.5224], ["O", 0.7311, 0.9268, 0.1625], ["O", 0.3896, 0.2004, 0.7463], ["O", 0.9711, 0.1746, 0.4369], ["O", 0.6178, 0.1647, 0.7005], ["Si", 0.5734, 0.3524, 0.1162], ["O", 0.358, 0.0298, 0.8973], ["O", 0.4703, 0.0204, 0.0942], ["Si", 0.7584, 0.2069, 0.1679], ["O", 0.5784, 0.0555, 0.8969], ["O", 0.6253, 0.8931, 0.3421], ["O", 0.7446, 0.1938, 0.5014], ["O", 0.0486, 0.0046, 0.7039], ["Si", 0.1055, 0.1408, 0.4758], ["O", 0.3336, 0.0144, 0.6752], ["O", 0.6386, 0.4622, 0.6929], ["In", 0.685, 0.834, 0.732], ["O", 0.0881, 0.8214, 0.9792], ["O", 0.1153, 0.0125, 0.4522], ["Si", 0.4117, 0.3332, 0.7772], ["O", 0.9407, 0.8513, 0.8022], ["O", 0.8476, 0.8628, 0.3677], ["O", 0.5105, 0.5554, 0.5286], ["Si", 0.0517, 0.1358, 0.7179], ["O", 0.5312, 0.9592, 0.5441], ["O", 0.2695, 0.4965, 0.4709], ["Si", 0.1984, 0.4693, 0.8137], ["O", 0.8419, 0.0131, 0.5182]]}, "run_times": ["r²SCAN and HSE06 on the channel in our DFT code, 2 runs (3 to 12 atoms): 8 to 30 s each on 16 vCPUs (AMD EPYC, Intel Xeon).", "melt, quench and vibrations of the glass with PET-MAD, 6 runs (114 atoms): 982 to 2,433 s each on 4 vCPUs (AMD EPYC, Intel Xeon).", "r²SCAN relaxation of the glass in our DFT code, 6 runs (114 atoms): 169 to 871 s each on 16 vCPUs (AMD EPYC).", "levels of the glass in our DFT code, once with HSE06 and twice with dielectric-dependent PBE0, 6 runs (114 atoms): 224 to 429 s each on 16 vCPUs (AMD EPYC, Intel Xeon).", "melt and quench of the film with PET-MAD, 16 runs (143 atoms): 878 to 2,647 s each on 4 vCPUs (AMD EPYC, Intel Xeon).", "relaxation of the sheet on the film with PET-MAD and D3, 16 runs (179 atoms): 324 to 629 s each on 4 vCPUs (AMD EPYC).", "r²SCAN+rVV10 relaxation of the stack in our DFT code, 16 runs (179 atoms): 56 to 141 s each on 16 vCPUs (AMD EPYC, Intel Xeon)."]}